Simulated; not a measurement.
{"formula": "CoSi2", "space_group": "Fm-3m", "property": "sound speeds, the Debye temperature, and rough estimates of the thermal conductivity", "method": {"name": "Christoffel's equation for sound, starting from the crystal as relaxed in revPBE", "program": "dft", "run_in": "revPBE", "by_quantity": ["Debye temperature, longitudinal speed of sound, transverse speed of sound: revPBE, from the elastic constants"], "in_general": "The elastic constants, from strained cells in the ground state's own method, give the speeds and the Debye temperature. Cahill's model gives the conductivity of a glass, and Slack's formula a rough one for the crystal, with no scattering calculated and the anharmonicity guessed from Poisson's ratio. In our test on 51 measured crystals, with r²SCAN's elastic constants, Slack's was typically off by a factor of 2.6, either way. The ground state's own program gives the stresses. Our own scripts fit the elastic constants to them, and apply the published formulas."}, "values": {"longitudinal_sound_speed_of_a_polycrystal_in_km/s": 7.32, "shear_sound_speed_of_a_polycrystal_in_km/s": 3.67, "Debye_mean_of_the_sound_speeds_in_km/s": 4.09, "highest_sound_speed_in_any_direction_in_km/s": 7.71, "lowest_sound_speed_in_any_direction_in_km/s": 2.98, "acoustic_impedance_of_a_polycrystal_in_MRayl": 35.9, "Debye_temperature_from_the_elastic_constants_in_K": 517, "least_lattice_thermal_conductivity_at_300_K_by_Cahill's_model_in_W/(m_K)": 1.19, "lattice_thermal_conductivity_at_300_K_by_Slack's_formula_in_W/(m_K)": null}, "structure": {"cell": {"a": 5.382}, "sites": [["Co", "4a", 0, 0, 0], ["Si", "8c", 0.25, 0.25, 0.25]], "relaxed_in": "revPBE", "starting_structure": "a measured one from the Crystallography Open Database"}, "notes_on_the_results": {"notes": ["Sound, from the elastic constants by the DFT code's revPBE: in a polycrystal 7.32 km/s lengthwise and 3.67 in shear, from a bulk modulus of 175 GPa, a shear modulus of 66.1 GPa and a density of 4.90 g/cm³. Its acoustic impedance is 35.9 MRayl.", "The three waves' speeds in km/s are 6.89, 4.22 and 4.22 along a. Over all directions they range from 2.98 to 7.71.", "Debye temperature: 517 K, from a mean speed of 4.09 km/s, which is over the single crystal's directions and weights the slowest waves most.", "Cahill's model gives 1.19 W/(m K) at 300 K for the conductivity that its lattice would have as a glass, which is roughly the least that it could have.", "In revPBE it is a metal, whose electrons carry and scatter heat, so Slack's estimate is left out."]}, "run_times": {"this_calculation": ["revPBE relaxation in a fixed cell for the elastic constants, 2 runs (3 atoms, 19×19×19 k-mesh, 4 steps): 7 to 18 s each on 16 vCPUs."]}}